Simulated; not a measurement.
{"formula": "K2Te", "space_group": "Fm-3m", "property": "point defect", "of": {"defect": "interstitial Cu"}, "method": {"name": "HSE06 supercell at one k-point, with the atoms held where r²SCAN+rVV10 left them after a search in PBEsol, and corrected for its size", "program": "VASP 6.6.1, with our DFT code for the band gap and the permittivities, and pydefect 0.10.1 for the correction"}, "notes": ["Charges from +3 to −1 were calculated, in a supercell of 48 atoms whose images lie 14.1 Å apart. There, at one mean-value k-point, away from Γ, VASP relaxed 16 defect structures with PBEsol, and then, with r²SCAN+rVV10, the best at each charge that the defect held. A relaxation stops, often at its first step in the second functional, once it is predicted to gain under 4 meV more in the first or 8 meV in the second, and that gain is counted. One that runs out of steps may have up to 50 meV left. The size correction (after Kumagai and Oba) uses a static permittivity of 5.4.", "Where Cu has a partly filled d or f shell, its levels are less sure, since its structures and spins come from semilocal functionals, and a hybrid too can misplace such a shell.", "Only the nearest neighbours are listed, so longer bonds may be left out.", "The remaining notes are on the crystal's structure and ground state.", "The gap in r²SCAN+rVV10 is typically 20 to 30% too narrow, by our tests.", "With spin–orbit coupling a gap in r²SCAN+rVV10 is usually too narrow, so it needn't be nearer the real one than the gap without."], "caution": "Some of these results are doubtful; see the notes after them.", "values": {"host_band_gap_eV": 2.99, "stable_charges": null, "transition_levels": [{"charges": "+1/-1", "above_valence_band_eV": null, "below_conduction_band_eV": null}]}, "structure": {"cell": {"a": 8.12}, "sites": [["K", "8c", 0.25, 0.25, 0.25], ["Te", "4a", 0, 0, 0]], "relaxed_in": "r²SCAN+rVV10", "starting_structure": "a measured one from the Crystallography Open Database"}, "ground_state": {"method": "r²SCAN+rVV10", "program": "our DFT code", "energy_above_hull_meV_per_atom": 0, "magnetic_order": "none"}, "notes_on_the_results": {"notes": ["VASP then ran HSE06 on five of the defect's structures and on the perfect cell, with the atoms held. Those are the states that were stable in r²SCAN or might become so, with any other spin that lay lowest in PBEsol but that neither of the two could hold, and the hybrid hasn't tested any other charge. The valence-band top is the perfect cell's highest level, moved by r²SCAN's step from its k-point to the true top, and the gap of 3.0 eV is HSE06's by our DFT code. These values leave out spin–orbit coupling, which narrows the ground state's gap by 0.21 eV.", "As the Fermi level rises through the gap, the defect's charge seems to go from +1 to −1. (+1/−1) isn't settled: at a charge of 0, the study in r²SCAN, with self-interaction taken out, traps its electron, and the hybrid binds it less than that study does, and by under 0.6 eV if at all, on a structure from that study. Whatever that state's energy, the charges +1 and −1 cross 2.31 eV above the valence-band top and 0.68 eV below the conduction-band bottom, so the donor level is at least that deep. The charge of −1 may not be stable at all, since the state at a charge of 0 may lie lower.", "Counting from the valence-band top, the study from r²SCAN+rVV10's energies, in the same gap, has (+1/0) at 2.03 eV; (0/−1) unsettled at 2.34 eV. That study's energy at a charge of 0 isn't plain r²SCAN's, whose self-interaction tends to spread a carrier. The trapped electron's energy is taken from its orbital, as calculated in the same structure without that carrier. Not all of that study's levels are settled.", "At a charge of +1, it has 2 Te at 2.46 Å and 2 K at 2.84 Å, and 2 K atoms have moved 0.8 to 0.9 Å away from it. At a charge of −1, it has 8 K at 3.37 Å.", "With self-interaction taken out, the study in r²SCAN traps an electron 0.96 eV from the conduction-band bottom, at a charge of 0. Methods can differ by half an eV or more on such a carrier, even on one structure.", "These further numbers aren't settled. A state at a charge of 0 isn't counted, since a carrier is bound less than in r²SCAN with its self-interaction taken out. If it is counted, then by HSE06's own states, at +2, +1, 0 and −1, the metastable (+1/0) lies 0.46 eV below the conduction-band bottom.", "HSE06 often makes so wide a gap too narrow, by a few tenths of an eV or, in the widest, by over 2 eV, so levels may lie further from one edge or both than is given, and one just inside the true gap may be missed.", "Another form of this crystal is 1 meV per atom lower, so this one may be unstable to a distortion that this supercell can't hold."], "on_the_method": {"known_error": "This sort of defect wasn't checked systematically, but donors' levels deeper than 0.1 eV were 0.3 eV from measured ones on average, and anion vacancies' 0.5 eV."}}, "run_times": {"this_property": ["Our DFT code, r²SCAN single point, 2 runs (3 atoms): 4 s (4×4×4 k-mesh) and 4 s (7×7×7 k-mesh) on 4 vCPUs (AMD EPYC).", "Our DFT code, r²SCAN single point with band energies, 2 runs (3 atoms, 4×4×4 k-mesh): 3 s (bands at 12 k-points) and 4 s (bands at 33 k-points) on 4 vCPUs (AMD EPYC).", "Our DFT code, HSE06 single point with band energies (3 atoms, 4×4×4 k-mesh, bands at 1 k-point): 10 s on 16 vCPUs (AMD EPYC).", "Our DFT code, r²SCAN single point with band energies (3 atoms, 5×5×5 k-mesh, bands at 4 k-points): 5 s on 4 vCPUs (AMD EPYC).", "Our DFT code, r²SCAN DFPT Γ-point phonons, permittivity and Born charges with their ground state (3 atoms, 5×5×5 k-mesh, further k-points of its own for the field's response): 17 s on 4 vCPUs (AMD EPYC).", "pydefect, finite-size charge corrections, 25 runs: 2 to 3 s each on 4 vCPUs, summing to 53 s.", "Its runs, timed or not, include those on the perfect crystal, and the semilocal search for the defect's structures."]}}